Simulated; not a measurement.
{"formula": "Ni5SbAs", "space_group": "P4/mmm", "property": "plasma frequency and Fermi velocity", "method": {"name": "r²SCAN", "program": "The DFT code and BoltzTraP2 26.3.1", "known_error": "In our tests on 28 metals, its plasma frequencies missed the measured ones by 13% in the median and were mostly too high, most of all in the magnets Fe and FeSn, at 1.7 and 2.6 times the measured."}, "notes": ["BoltzTraP2 interpolated the bands from 495 irreducible k-points. The sums over the Fermi surface are at 300 K, without spin–orbit coupling. The plasma frequency is Drude's, unscreened. All electrons are taken to have one mean free path λ, which isn't calculated. Correlations that make electrons heavier are left out.", "These are the figures of the magnetic order that is given, and can change much with that order."], "caution": "The crystal's structure or ground state is in some doubt; see the notes after the results.", "structure": {"cell": {"a": 3.761, "c": 6.345}, "sites": [["Ni", "1a", 0, 0, 0], ["Ni", "4i", 0, 0.5, 0.283], ["Sb", "1c", 0.5, 0.5, 0], ["As", "1b", 0, 0, 0.5]], "relaxed_in": "r²SCAN", "starting_structure": "a calculated one from the Alexandria database"}, "values": {"plasma_frequency_eV": 4.4, "rms_fermi_velocity_1e5_m_per_s": 3.51, "resistivity_times_mean_free_path_1e-16_ohm_m2": 9.99, "lowest_plasma_frequency_eV": 4.23, "highest_plasma_frequency_eV": 4.48, "resistivity_times_mean_free_path_along_best_axis_1e-16_ohm_m2": 9.26, "resistivity_times_mean_free_path_along_worst_axis_1e-16_ohm_m2": 11.9, "spin_polarisation_of_current_percent": 23}, "ground_state": {"method": "r²SCAN", "program": "dft", "energy_above_hull_meV_per_atom": 12, "magnetic_order": "ferromagnetic", "kind_of_order_is_decided_in_this_method": false}, "notes_on_the_results": {"notes": ["The plasma frequency is 4.48 eV in the ab plane and 4.23 along c, with a root mean square of 4.40.", "The resistivity times λ is 9.26 × 10⁻¹⁶ Ω m² in the ab plane and 11.9 along c, with a harmonic mean of 9.99.", "The mean plasma frequency is 3.45 eV for the majority spin and 2.73 eV for the minority spin, which add in squares. In these sums the two spins have 0.36 and 0.41 states per eV and atom, with root-mean-square velocities of 4.02 and 2.99 × 10⁵ m/s. With one relaxation time, the current's spin polarisation is 23%, in favour of the majority spin.", "The remaining notes are on the crystal's structure and ground state.", "The magnetic order is undecided, since the lowest states are too close to rank with confidence. DFT often gives a metal weak moments that the real one lacks, so this one's may not be real.", "The moments vanish in a run with spin–orbit coupling, so the magnetic order that is given may exist only without it."]}, "run_times": {"this_property": ["r²SCAN single point with band energies, 5 runs (7 atoms, 968 k-points, spin-polarised): from 12 s (bands at 84 k-points) to 21 s (bands at 320 k-points) on 16 vCPUs (AMD EPYC), summing to 81 s.", "BoltzTraP2, band interpolation and Boltzmann transport, 3 runs (7 atoms, 12 bands): from 8 s (84 irreducible k-points) to 9 s (495 irreducible k-points) on 4 vCPUs (Intel Xeon), summing to 25 s.", "Together these used 23 vCPU-minutes."]}}